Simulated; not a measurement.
{"material": "Si₀.₆₈₇₅Ge₀.₂₈₁₂₅Sn₀.₀₃₁₂₅/Si on Si₀.₇₅Ge₀.₂₅(001)", "family": "junctions of silicon, germanium and tin", "design": {"substrate": "Si0.75Ge0.25", "face": "001", "first": "Si0.6875Ge0.28125Sn0.03125", "second": "Si"}, "junction": "Si₀.₆₈₇₅Ge₀.₂₈₁₂₅Sn₀.₀₃₁₂₅/Si on Si₀.₇₅Ge₀.₂₅(001)", "substrate": "Si0.75Ge0.25", "face": "001", "method": "VASP. Each layer is strained to the substrate's lattice and relaxed in r²SCAN+rVV10. Its band edges are HSE06's, plus the shift that spin–orbit coupling gives the valence edge in r²SCAN. A superlattice of the two, relaxed in r²SCAN, lines them up. An alloy's conduction edge is the centre of its lowest unfolded valley. Its valence edge comes from the centre of its cell's three top levels, split again by the standard three-band formula, with its parents' calculated splitting under this strain and the cell's own strength of spin–orbit coupling.", "check_against_measurements": {"summary": "Against 19 measured junctions on (001), the barrier for holes missed by 0.10 eV on average, which passed narrowly. Most were measured by only one laboratory each, 17 have pure silicon as one side, and only three differ in tin, by up to 10%. The four barriers for electrons all join silicon to alloys with at most 35% germanium, so those in germanium-rich or tin alloys are unchecked, as are junctions of germanium with its tin alloys, the (110) face and the gaps.", "properties": {"barrier for holes": {"bar": "met", "least_change_taken_as_resolved": "0.2 eV"}, "barrier for electrons": {"bar": "missed, with only four measured junctions against the six needed, though those were 0.05 eV off on average", "least_change_taken_as_resolved": "0.2 eV"}}}, "limits": "The atoms are at rest and the interfaces abrupt. Each layer is taken as coherent and uniform, whether or not it could be grown so. This method's gaps are mostly too small, by up to about 0.3 eV in cubic III–V compounds, 0.5 in cubic II–VI ones and 0.9 in ZnO, so it can close a narrow gap that is really open. Against the centre of the top levels in cells of 256 atoms, in r²SCAN without spin–orbit coupling, an alloy's valence edge was mostly within 0.04 eV, but up to 0.12 too low in alloys of very unlike anions, whose highest, partly localised level lay up to 0.18 above it. The small cell also mixes the valleys, so the conduction edge can lie 0.3 eV above the cell's lowest level, and is then uncertain by about 0.1.", "definition": "A barrier is the step in energy that a carrier meets in passing from the first layer into the second, as the mean of the superlattice's two interfaces. For electrons it is the second layer's conduction edge less the first's, and for holes the first layer's valence edge less the second's.", "barriers_eV": {"HSE06": {"electrons": -0.242, "holes": 0.233}, "HSE06 with spin–orbit coupling": {"electrons": -0.242, "holes": 0.282}}, "alignment_as_calculated": "of type II, with electrons in the second layer and holes in the first, whose edges lie 0.68 eV apart", "first_layer": {"material": "Si0.6875Ge0.28125Sn0.03125", "cell": "one special quasirandom structure of 32 atoms", "unstrained_a_by_Vegards_law_A": 5.528, "mean_strain_in_plane_percent": -0.76, "strain_along_growth_axis_percent": 0.34, "mean_tensile_stress_in_plane_GPa": -1.1, "mean_bond_lengths_A": {"Ge–Ge": 2.433, "Ge–Sn": 2.555, "Si–Ge": 2.391, "Si–Si": 2.354, "Si–Sn": 2.52}, "band_gap_eV": {"HSE06": 0.973, "HSE06 with spin–orbit coupling": 0.921}, "HSE06_valleys_above_conduction_edge_eV": {"Δ": [0.0, 0.0, 0.06], "X": [0.09, 0.1, 0.16], "L": [0.71, 0.7, 0.7, 0.71], "Γ": [1.94]}, "splitting_of_top_two_valence_bands_from_its_parents_under_this_strain_eV": 0.053, "small_cells_own_highest_level_above_the_valence_edge_eV": 0.007, "structure_before_relaxing": {"cell_A": [[7.758, 0.0, 0.0], [0.0, 7.758, 0.0], [0.0, 0.0, 11.136]], "symbols": ["Ge", "Ge", "Ge", "Si", "Si", "Si", "Si", "Si", "Ge", "Si", "Si", "Si", "Si", "Ge", "Si", "Si", "Si", "Si", "Si", "Ge", "Si", "Si", "Si", "Si", "Ge", "Ge", "Si", "Ge", "Si", "Si", "Si", "Sn"], "positions_A": [[0.0, 0.0, 0.696], [1.94, 0.0, 2.088], [1.94, 1.94, 3.48], [0.0, 1.94, 4.872], [0.0, 0.0, 6.264], [1.94, 0.0, 7.656], [1.94, 1.94, 9.048], [0.0, 1.94, 10.44], [0.0, 3.879, 0.696], [1.94, 3.879, 2.088], [1.94, 5.819, 3.48], [0.0, 5.819, 4.872], [0.0, 3.879, 6.264], [1.94, 3.879, 7.656], [1.94, 5.819, 9.048], [0.0, 5.819, 10.44], [3.879, 0.0, 0.696], [5.819, 0.0, 2.088], [5.819, 1.94, 3.48], [3.879, 1.94, 4.872], [3.879, 0.0, 6.264], [5.819, 0.0, 7.656], [5.819, 1.94, 9.048], [3.879, 1.94, 10.44], [3.879, 3.879, 0.696], [5.819, 3.879, 2.088], [5.819, 5.819, 3.48], [3.879, 5.819, 4.872], [3.879, 3.879, 6.264], [5.819, 3.879, 7.656], [5.819, 5.819, 9.048], [3.879, 5.819, 10.44]]}, "structure_after_relaxing": {"cell_A": [[7.758, 0.0, 0.0], [0.0, 7.758, 0.0], [0.0, 0.0, 11.094]], "symbols": ["Ge", "Ge", "Ge", "Si", "Si", "Si", "Si", "Si", "Ge", "Si", "Si", "Si", "Si", "Ge", "Si", "Si", "Si", "Si", "Si", "Ge", "Si", "Si", "Si", "Si", "Ge", "Ge", "Si", "Ge", "Si", "Si", "Si", "Sn"], "positions_A": [[-0.033, -0.002, 0.656], [1.938, -0.004, 2.097], [1.895, 1.965, 3.511], [-0.03, 1.932, 4.887], [-0.002, 0.015, 6.224], [1.914, 0.019, 7.6], [1.939, 1.906, 9.022], [-0.003, 1.936, 10.354], [0.023, 3.883, 0.65], [1.912, 3.888, 2.116], [1.917, 5.801, 3.483], [-0.005, 5.827, 4.862], [-0.033, 3.864, 6.203], [1.917, 3.856, 7.603], [1.828, 5.848, 8.918], [-0.008, 5.824, 10.34], [3.913, 0.11, 0.776], [5.825, 0.02, 2.119], [5.86, 1.909, 3.505], [3.908, 1.936, 4.891], [3.878, -0.004, 6.289], [5.843, 0.014, 7.604], [5.821, 1.938, 9.001], [3.884, 1.912, 10.388], [3.857, 3.771, 0.77], [5.849, 3.864, 2.139], [5.839, 5.851, 3.48], [3.882, 5.822, 4.87], [3.909, 3.882, 6.269], [5.841, 3.861, 7.607], [5.931, 5.816, 8.895], [3.888, 5.845, 10.373]]}}, "second_layer": {"material": "Si", "cell": "four atoms", "unstrained_a_by_Vegards_law_A": 5.432, "mean_strain_in_plane_percent": 0.99, "strain_along_growth_axis_percent": -0.77, "mean_tensile_stress_in_plane_GPa": 1.8, "mean_bond_lengths_A": {"Si–Si": 2.362}, "band_gap_eV": {"HSE06": 0.964, "HSE06 with spin–orbit coupling": 0.961}, "HSE06_valleys_above_conduction_edge_eV": {"Δ": [0.16, 0.16, 0.0], "X": [0.31, 0.31, 0.16], "L": [1.12, 1.12, 1.12, 1.12], "Γ": [2.22]}, "r2SCAN_splitting_of_top_two_valence_bands_eV": 0.117, "structure_before_relaxing": {"cell_A": [[3.879, 0.0, 0.0], [0.0, 3.879, 0.0], [0.0, 0.0, 5.382]], "symbols": ["Si", "Si", "Si", "Si"], "positions_A": [[0.0, 0.0, 0.673], [1.94, 0.0, 2.018], [1.94, 1.94, 3.364], [0.0, 1.94, 4.709]]}, "structure_after_relaxing": {"cell_A": [[3.879, 0.0, 0.0], [0.0, 3.879, 0.0], [0.0, 0.0, 5.39]], "symbols": ["Si", "Si", "Si", "Si"], "positions_A": [[-0.0, 0.0, 0.674], [1.94, -0.0, 2.021], [1.94, 1.94, 3.369], [0.0, 1.94, 4.716]]}}, "superlattice_before_relaxing": {"cell_A": [[7.758, 0.0, 0.0], [0.0, 7.758, 0.0], [0.0, 0.0, 32.811]], "symbols": ["Ge", "Ge", "Ge", "Si", "Si", "Si", "Si", "Si", "Ge", "Si", "Si", "Si", "Si", "Ge", "Si", "Si", "Si", "Si", "Si", "Ge", "Si", "Si", "Si", "Si", "Ge", "Ge", "Si", "Ge", "Si", "Si", "Si", "Sn", "Ge", "Ge", "Ge", "Si", "Ge", "Si", "Si", "Si", "Si", "Si", "Si", "Ge", "Ge", "Ge", "Si", "Ge", "Si", "Si", "Si", "Si", "Si", "Si", "Si", "Si", "Si", "Si", "Si", "Si", "Si", "Si", "Si", "Si", "Si", "Si", "Si", "Si", "Si", "Si", "Si", "Si", "Si", "Si", "Si", "Si", "Si", "Si", "Si", "Si", "Si", "Si", "Si", "Si", "Si", "Si", "Si", "Si", "Si", "Si", "Si", "Si", "Si", "Si", "Si", "Si"], "positions_A": [[7.725, 7.757, 0.656], [1.938, 7.754, 2.097], [1.895, 1.965, 3.511], [7.729, 1.932, 4.887], [7.757, 0.015, 6.224], [1.914, 0.019, 7.6], [1.939, 1.906, 9.022], [7.756, 1.936, 10.354], [0.023, 3.883, 0.65], [1.912, 3.888, 2.116], [1.917, 5.801, 3.483], [7.754, 5.827, 4.862], [7.726, 3.864, 6.203], [1.917, 3.856, 7.603], [1.828, 5.848, 8.918], [7.751, 5.824, 10.34], [3.913, 0.11, 0.776], [5.825, 0.02, 2.119], [5.86, 1.909, 3.505], [3.908, 1.936, 4.891], [3.878, 7.754, 6.289], [5.843, 0.014, 7.604], [5.821, 1.938, 9.001], [3.884, 1.912, 10.388], [3.857, 3.771, 0.77], [5.849, 3.864, 2.139], [5.839, 5.851, 3.48], [3.882, 5.822, 4.87], [3.909, 3.882, 6.269], [5.841, 3.861, 7.607], [5.931, 5.816, 8.895], [3.888, 5.845, 10.373], [7.725, 7.757, 11.75], [1.938, 7.754, 13.191], [1.895, 1.965, 14.605], [7.729, 1.932, 15.981], [0.023, 3.883, 11.744], [1.912, 3.888, 13.21], [1.917, 5.801, 14.577], [7.754, 5.827, 15.956], [3.913, 0.11, 11.87], [5.825, 0.02, 13.213], [5.86, 1.909, 14.599], [3.908, 1.936, 15.985], [3.857, 3.771, 11.864], [5.849, 3.864, 13.233], [5.839, 5.851, 14.574], [3.882, 5.822, 15.964], [0.0, 0.0, 17.315], [1.94, 0.0, 18.662], [1.94, 1.94, 20.01], [0.0, 1.94, 21.357], [0.0, 0.0, 22.705], [1.94, 0.0, 24.052], [1.94, 1.94, 25.4], [0.0, 1.94, 26.747], [0.0, 0.0, 28.095], [1.94, 0.0, 29.442], [1.94, 1.94, 30.79], [0.0, 1.94, 32.138], [0.0, 3.879, 17.315], [1.94, 3.879, 18.662], [1.94, 5.819, 20.01], [0.0, 5.819, 21.357], [0.0, 3.879, 22.705], [1.94, 3.879, 24.052], [1.94, 5.819, 25.4], [0.0, 5.819, 26.747], [0.0, 3.879, 28.095], [1.94, 3.879, 29.442], [1.94, 5.819, 30.79], [0.0, 5.819, 32.138], [3.879, 0.0, 17.315], [5.819, 0.0, 18.662], [5.819, 1.94, 20.01], [3.879, 1.94, 21.357], [3.879, 0.0, 22.705], [5.819, 0.0, 24.052], [5.819, 1.94, 25.4], [3.879, 1.94, 26.747], [3.879, 0.0, 28.095], [5.819, 0.0, 29.442], [5.819, 1.94, 30.79], [3.879, 1.94, 32.138], [3.879, 3.879, 17.315], [5.819, 3.879, 18.662], [5.819, 5.819, 20.01], [3.879, 5.819, 21.357], [3.879, 3.879, 22.705], [5.819, 3.879, 24.052], [5.819, 5.819, 25.4], [3.879, 5.819, 26.747], [3.879, 3.879, 28.095], [5.819, 3.879, 29.442], [5.819, 5.819, 30.79], [3.879, 5.819, 32.138]]}, "superlattice_after_relaxing": {"cell_A": [[7.758, 0.0, 0.0], [0.0, 7.758, 0.0], [0.0, 0.0, 32.811]], "symbols": ["Ge", "Ge", "Ge", "Si", "Si", "Si", "Si", "Si", "Ge", "Si", "Si", "Si", "Si", "Ge", "Si", "Si", "Si", "Si", "Si", "Ge", "Si", "Si", "Si", "Si", "Ge", "Ge", "Si", "Ge", "Si", "Si", "Si", "Sn", "Ge", "Ge", "Ge", "Si", "Ge", "Si", "Si", "Si", "Si", "Si", "Si", "Ge", "Ge", "Ge", "Si", "Ge", "Si", "Si", "Si", "Si", "Si", "Si", "Si", "Si", "Si", "Si", "Si", "Si", "Si", "Si", "Si", "Si", "Si", "Si", "Si", "Si", "Si", "Si", "Si", "Si", "Si", "Si", "Si", "Si", "Si", "Si", "Si", "Si", "Si", "Si", "Si", "Si", "Si", "Si", "Si", "Si", "Si", "Si", "Si", "Si", "Si", "Si", "Si", "Si"], "positions_A": [[7.729, 7.752, 0.695], [1.962, 7.724, 2.092], [1.93, 1.96, 3.48], [7.73, 1.929, 4.833], [7.757, 0.027, 6.208], [1.909, 0.023, 7.593], [1.939, 1.904, 9.019], [7.755, 1.934, 10.346], [0.022, 3.886, 0.699], [1.937, 3.91, 2.115], [1.918, 5.798, 3.504], [7.753, 5.826, 4.871], [7.725, 3.849, 6.184], [1.913, 3.85, 7.596], [1.826, 5.848, 8.908], [7.75, 5.824, 10.331], [3.908, -0.01, 0.707], [5.799, -0.008, 2.106], [5.828, 1.904, 3.474], [3.91, 1.933, 4.899], [3.879, 7.754, 6.295], [5.847, 0.018, 7.597], [5.822, 1.937, 8.996], [3.885, 1.911, 10.38], [3.858, 3.89, 0.71], [5.823, 3.884, 2.138], [5.839, 5.851, 3.497], [3.883, 5.822, 4.883], [3.91, 3.88, 6.273], [5.845, 3.855, 7.599], [5.935, 5.815, 8.883], [3.89, 5.846, 10.366], [7.723, 7.757, 11.741], [1.935, 7.759, 13.18], [1.881, 1.965, 14.606], [7.731, 1.935, 16.018], [0.023, 3.882, 11.73], [1.907, 3.883, 13.199], [1.916, 5.801, 14.553], [7.758, 5.825, 15.931], [3.917, 0.114, 11.867], [5.829, 0.026, 13.213], [5.872, 1.915, 14.608], [3.904, 1.942, 15.968], [3.857, 3.767, 11.859], [5.855, 3.86, 13.225], [5.84, 5.849, 14.559], [3.878, 5.819, 15.936], [0.001, -0.018, 17.324], [1.935, -0.005, 18.678], [1.934, 1.943, 20.013], [-0.0, 1.94, 21.367], [0.001, 0.003, 22.716], [1.939, 0.003, 24.062], [1.939, 1.941, 25.408], [0.001, 1.943, 26.755], [-0.001, 0.002, 28.097], [1.941, 0.002, 29.437], [1.947, 1.93, 30.797], [0.001, 1.94, 32.126], [-0.011, 3.899, 17.314], [1.933, 3.886, 18.665], [1.938, 5.817, 20.025], [0.002, 5.82, 21.375], [0.0, 3.878, 22.716], [1.94, 3.878, 24.061], [1.939, 5.819, 25.406], [0.0, 5.817, 26.755], [0.003, 3.878, 28.108], [1.947, 3.878, 29.456], [1.946, 5.829, 30.791], [-0.005, 5.819, 32.112], [3.876, -0.007, 17.345], [5.821, -0.011, 18.676], [5.823, 1.939, 20.014], [3.878, 1.941, 21.358], [3.877, 0.004, 22.713], [5.819, 0.002, 24.061], [5.82, 1.942, 25.407], [3.879, 1.941, 26.75], [3.881, 0.002, 28.094], [5.818, 0.004, 29.444], [5.813, 1.942, 30.798], [3.88, 1.916, 32.158], [3.888, 3.888, 17.347], [5.824, 3.893, 18.684], [5.819, 5.822, 20.037], [3.876, 5.819, 21.373], [3.878, 3.877, 22.713], [5.818, 3.879, 24.059], [5.819, 5.818, 25.406], [3.879, 5.819, 26.751], [3.877, 3.879, 28.095], [5.812, 3.876, 29.442], [5.814, 5.817, 30.781], [3.886, 5.844, 32.138]]}, "run_times": ["r²SCAN+rVV10 relaxation of a strained layer in VASP, 2 runs (4 to 32 atoms): 111 to 883 s each on 16 vCPUs (AMD EPYC).", "r²SCAN and HSE06 levels of a strained layer in VASP, 2 runs (4 to 32 atoms): 34 to 1,272 s each on 16 vCPUs (AMD EPYC, Intel Xeon).", "r²SCAN levels of a strained layer, without and with spin–orbit coupling, in VASP, 2 runs (4 to 32 atoms): 35 to 388 s each on 16 vCPUs (Intel Xeon).", "r²SCAN relaxation of the superlattice in VASP (96 atoms): 802 s on 60 vCPUs (AMD EPYC)."]}